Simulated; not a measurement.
{"property": "capture of carriers at a defect's level", "host": "β-Ga₂O₃", "formula": "Ga2O3", "space_group": "C2/m", "defect": "Tc on a site of Ga", "symbol": "Tc_Ga", "level": "(+3/+2)", "lies_on": "site 1 of Ga's 2 kinds (4 O at a mean 1.84 Å in the crystal)", "method": "Every value is calculated by DFT, and not measured, in our plane-wave PAW DFT code. Each is under its method's name: the screened hybrid HSE06; DD-r²SCAN, which is r²SCAN with a share of 1/ε∞ = 0.265 of unscreened exact exchange; the middle-range hybrid HISS; or plain r²SCAN, whose gap is too narrow. The cell has 170 sites, on r²SCAN's lattice, with one mean-value k-point and smooth cutoffs centred on 510 eV (HSE06 and HISS) and 540 eV (DD-r²SCAN and r²SCAN). Each charge's start came from a search of many sites, shapes and spins in r²SCAN and HSE06. HSE06 relaxed those starts. To find two states that a downhill path joins, one charge's structure is then given the other charge and relaxed. Each method relaxed both states at those spins, and followed each along the line through the minima, with closed shells kept unpolarised. Lower electronic states were searched for at both minima's structures, and not at the other points. The points take a looser SCF tolerance than the default, which moved a test's energy by under 0.2 meV. Where the carrier leaves its orbital on the defect, the difference of the two curves is extended as a straight line. Levels have Kumagai and Oba's correction (Phys. Rev. B 89, 195205), and count from that method's own band edges. The ions beyond the cell are added, as a second vibration that a point charge displaces, to the relaxation energies, Huang–Rhys factors, light, barriers and cross-sections. Cross-sections follow Alkauskas, Yan and Van de Walle (Phys. Rev. B 90, 075202), on each method's anharmonic curves. All take HSE06's electron–phonon coupling with the bands within 26 meV of the edge, uncorrected for the cell's charge, and a point charge's Sommerfeld factor at HSE06's harmonic mean mass. That analysis is by our own code. There is no spin–orbit coupling, dispersion term, vibrational entropy or narrowing of the gap by vibrations.", "lab_check": {"result": "This kind missed most of the marks that were set before it was compared with measurements. Only its levels passed. The figures are HSE06's, mostly for Si, Ge and GaN, and no gate oxide or silicon nitride was checked.", "levels": "Passed in HSE06 and DD-r²SCAN, and missed in the other two. 55 of 57 were found, and missed by 0.13 eV on average (10% of the gap), and by up to 0.67. DD-r²SCAN's missed by 0.13, HISS's by 0.18 and r²SCAN's by 0.28. Differences within a host missed by 0.14 eV, which is 90% of their mean size, though those over 0.2 eV had the right sign in 93% of pairs. The only three in oxides (Ga₂O₃ and ZnO) were all about 0.4 eV too shallow (34 to 71% of their depth). HSE06's gaps of GaN and AlN are 8% too narrow, and the other hybrids' 5 to 16% too wide. Oxides' gaps may be further off.", "relaxation_energies": "Missed. 20 were too large by 0.17 eV on average (53% of the measured mean), as an offset and not a factor, and the other hybrids' were larger still. In GaN about 0.07 eV of that comes from how the measured ones are defined. Changes within a host were good to 28%, and those over 0.1 eV had the right sign in 96% of pairs. Ten phonon energies were 37% too low, largely as they leave out the ions beyond the cell.", "light": "Missed. All 16 energies were too low, by 0.45 eV on average (17%; DD-r²SCAN's missed by 12% and HISS's by 11%) and by up to 1.3 in ZnO, though changes over 0.2 eV within a host all had the right sign. Ten widths in GaN were within 11% on average, but their order was unreliable.", "cross_sections": "Missed badly. 30 of 44 got a value. The 16 that release under three times their relaxation energy were off by a median factor of 10, and by up to 10⁵. The other 14 were off by a median factor of about 6,000, and by up to 10¹⁰ or more, nearly all too low, as were all 7 at attractive centres.", "barriers": "Missed. The cross-sections' own had a value for only 11, which missed by 0.02 eV on average, or as much as their size. Of the 16 classical barriers on the curves, 8 were under 0.1 eV, and the rest were 0.12 to 2.3 eV. So a high barrier or a small cross-section here doesn't show that the real capture is slow."}, "known_error": "A random sample, of 69 levels of 25 defects, was repeated in HSE06 in a cell about twice as large, at one k-point. In gaps over 2 eV the levels moved by 0.3% of the gap on average, the relaxation energies by 1.5% of their mean and the barriers by 5% of theirs. In narrower gaps those were 1.3%, 7% and 27%, the last mostly in a few cases. Cross-sections typically moved under twofold, but at worst by over 10⁵ (in Ge). By the later, fuller set of those repeats, about one in nine distances between the minima, and one in seven Huang–Rhys factors, moved by 10% or more. Searching 26 crossings in all coordinates changed their barriers by about 20% of their mean, and lowered 5 by over 0.1 eV. In a small cell, VASP's HSE06 repeated 172 sums of the two relaxation energies to 0.3% of their mean in the wider gaps, and to 0.5% in the narrower. In one more it ended in another electronic state, and was 55% higher. A barrier that rests on an extended curve is rough. Searching 47 defects again, with three times the random moves, found a state that was over 0.1 eV lower at 5 of their 154 stable charges (3%), all in oxides.", "definitions": "Q is the mass-weighted distance along the straight line from the higher charge's minimum (x = 0) to the lower's (x = 1). A charge's relaxation energy is its energy at the other's structure above its own minimum. Its phonon energy is from the cell's curvature along Q about that minimum, and its Huang–Rhys factor counts the phonons in its relaxation. A barrier on the curves is the least classical energy at which the two states meet, with the carrier at its band's edge. Tunnelling or a crossing off the line can make a real activation energy far lower, and a repulsive centre's field adds to it. Marcus's is (released − λ)²/4λ, for the mean relaxation energy λ, where the two are within twofold. A capture is inverted if it releases more than the final charge's relaxation energy. Light's energies are vertical ones, between the level and that band's edge. They're given where they lie in the gap and both charges keep the carrier on the defect, and don't show that it glows. A width is at half height, for a Gaussian. It takes one vibration along the line for all those in the cell, and so is narrower than they would give wherever soft and stiff ones both take part. A cross-section is for direct capture by many phonons alone, into one final structure, and is the coefficient over √(3kT/m), with the density-of-states mass. It leaves out capture through excited or hydrogen-like states, other vibrations, Auger capture and light, so a real one can be far larger. The carrier is taken to be in its band, though many oxides trap holes by themselves. A host's atom between the sites, with an empty site beside it, has sometimes just swung aside by about 1 Å, with its bonds whole. A small v is a vacancy.", "notes_with_values_in_HSE06_unless_they_name_another_method": ["In this host HSE06 traps a hole with no defect, about 0.24 eV from its band's edge. So a defect binds one only by as much as its level is deeper than that.", "Some of these results are doubtful; see the notes after them."], "band_gap_eV": {"HSE06": 4.21, "DD-r²SCAN": 5.54, "HISS": 5.39, "r²SCAN": 3.02}, "level_above_valence_band_eV": {"HSE06": 1.03, "DD-r²SCAN": 1.46, "HISS": 1.33, "r²SCAN": 0.38}, "distance_between_the_minima_u½Å": {"HSE06": 2.15, "DD-r²SCAN": 2.15, "HISS": 2.18, "r²SCAN": 1.99}, "longest_move_of_an_atom_Å": {"HSE06": 0.1, "DD-r²SCAN": 0.09, "HISS": 0.09, "r²SCAN": 0.09}, "part_of_each_relaxation_energy_from_ions_beyond_the_cell_eV": 0.3, "states": [{"charge": 3, "net_spin_μB": 1, "structure_in_HSE06": "One Tc lies on a 4-fold site of Ga, with 4 O at 1.73 to 1.76 Å.", "relaxation_energy_eV": {"HSE06": 1.06, "DD-r²SCAN": 1.13, "HISS": 1.19, "r²SCAN": 0.89}, "phonon_energy_meV": {"HSE06": 38, "DD-r²SCAN": 40, "HISS": 40, "r²SCAN": 36}, "Huang_Rhys_factor": {"HSE06": 24.0, "DD-r²SCAN": 25.0, "HISS": 26.0, "r²SCAN": 20.0}}, {"charge": 2, "net_spin_μB": 2, "structure_in_HSE06": "One Tc lies on a 4-fold site of Ga, with 4 O at 1.78 to 1.82 Å.", "relaxation_energy_eV": {"HSE06": 1.14, "DD-r²SCAN": 1.2, "HISS": 1.25, "r²SCAN": 1.0}, "phonon_energy_meV": {"HSE06": 39, "DD-r²SCAN": 41, "HISS": 41, "r²SCAN": 38}, "Huang_Rhys_factor": {"HSE06": 25.0, "DD-r²SCAN": 26.0, "HISS": 27.0, "r²SCAN": 22.0}}], "electron_capture": {"reaction": "Tc_Ga(+3) + e⁻ → Tc_Ga(+2)", "centre": "attractive", "energy_released_eV": {"HSE06": 3.17, "DD-r²SCAN": 4.08, "HISS": 4.06, "r²SCAN": 2.64}, "barrier_rests_on_an_extended_curve_in": "HSE06", "Marcus's_barrier_eV": {"HSE06": 0.98, "DD-r²SCAN": 1.82, "HISS": 1.64, "r²SCAN": 0.76}, "emitted_light_eV": {"HSE06": 2.04, "DD-r²SCAN": 2.88, "HISS": 2.8, "r²SCAN": 1.64}, "its_width_at_0_K_eV": {"HSE06": 0.56, "DD-r²SCAN": 0.58, "HISS": 0.59, "r²SCAN": 0.54}, "absorbed_light_that_frees_the_carrier_eV": {"DD-r²SCAN": 5.22, "HISS": 5.25}, "doubts_on_the_cross_section": "The coupling along the line is very weak, as it is where symmetry forbids it, so other vibrations, or a band just past the edge, may carry the capture. An attractive centre often captures much faster through its hydrogen-like states.", "direct_multiphonon_cross_section_at_300_K_cm²": {"HSE06": "under 1e-24", "DD-r²SCAN": "under 1e-24", "HISS": "under 1e-24", "r²SCAN": 3.7e-24}, "in_HSE06": {"coupling_eV_per_u½Å": 0.0001, "coupling_taken_at": "Tc_Ga(+2)", "Sommerfeld_factor_at_300_K": 23.0}}, "hole_capture": {"reaction": "Tc_Ga(+2) + h⁺ → Tc_Ga(+3)", "centre": "repulsive", "energy_released_eV": {"HSE06": 1.03, "DD-r²SCAN": 1.46, "HISS": 1.33, "r²SCAN": 0.38}, "barrier_on_the_curves_eV": {"HSE06": 0.0, "DD-r²SCAN": 0.03, "HISS": 0.0, "r²SCAN": 0.08}, "Marcus's_barrier_eV": {"HSE06": 0.0, "DD-r²SCAN": 0.02, "HISS": 0.0, "r²SCAN": 0.08}, "emitted_light_eV": {"DD-r²SCAN": 0.32, "HISS": 0.14}, "absorbed_light_that_frees_the_carrier_eV": {"HSE06": 2.17, "DD-r²SCAN": 2.66, "HISS": 2.59, "r²SCAN": 1.38}, "doubts_on_the_cross_section": "A point charge overstates the repulsion of so heavy or weakly screened a carrier.", "direct_multiphonon_cross_section_at_300_K_cm²": {"HSE06": "under 1e-24", "DD-r²SCAN": "under 1e-24", "HISS": "under 1e-24", "r²SCAN": "under 1e-24"}, "in_HSE06": {"coupling_eV_per_u½Å": 0.0042, "coupling_taken_at": "Tc_Ga(+3)", "Sommerfeld_factor_at_300_K": 2.8e-09}}, "agreement_between_methods": {"the_level_lies": {"in the gap's lower half": "HSE06, DD-r²SCAN, HISS and r²SCAN"}, "the_lower_barrier_on_the_curves_is": {"the hole's": "HSE06, DD-r²SCAN, HISS and r²SCAN"}, "the_electron's_capture_is": {"inverted": "HSE06, DD-r²SCAN, HISS and r²SCAN"}, "the_hole's_capture_is": {"not inverted": "HSE06 and r²SCAN", "inverted": "DD-r²SCAN and HISS"}, "range_of_λ_among_the_hybrids_as_percent_of_its_mean": 10}, "atoms_in_HSE06": {"orbital_that_takes_the_carrier": "By Löwdin's projections at x = 0.5 and one k-point, which can make like atoms differ, it has 51% on Tc1 (mostly d), 11% on O4 (mostly p), 10% on O3 (mostly p), 10% on O2 (mostly p) and 8% on O1 (mostly p), and 0% on the half of the atoms that is furthest from the defect.", "bonds_and_near_distances_that_change_most_Å_from_+3_to_+2": ["O3–Ga6 2.234 → 2.106", "O4–Ga5 2.232 → 2.106", "O2–Ga8 2.295 → 2.178", "Ga4–O1 2.201 → 2.086", "O1–Ga3 2.189 → 2.080", "O2–Ga7 2.280 → 2.176"], "columns": "atom | place at x = 0, in Å from the defect's middle | move to x = 1, in Å | moments at x = 0 and 1, in μB | Bader charges likewise", "nearest_atoms": ["Tc1 | 0.00 0.00 0.00 | -0.03 0.00 -0.01 | 0.68 1.40 | 2.53 2.32", "O1 | -0.42 0.00 -1.68 | 0.00 0.00 -0.08 | 0.07 0.10 | -0.99 -1.09", "O2 | -1.19 0.00 1.27 | -0.06 0.00 0.06 | 0.05 0.10 | -1.03 -1.15", "O3 | 0.94 -1.47 0.26 | 0.07 0.00 0.03 | 0.07 0.14 | -1.01 -1.11", "O4 | 0.94 1.47 0.27 | 0.07 0.00 0.03 | 0.07 0.14 | -1.01 -1.11", "Ga1 | -0.06 3.15 0.00 | 0.08 -0.06 0.02 | 0.01 0.01 | 1.98 1.98", "Ga2 | -0.04 -3.16 -0.01 | 0.07 0.06 0.03 | 0.01 0.01 | 1.98 1.98", "Ga3 | 0.02 1.63 -3.07 | -0.02 -0.03 0.05 | 0.00 0.01 | 2.05 2.06", "Ga4 | 0.02 -1.63 -3.08 | -0.02 0.04 0.05 | 0.00 0.01 | 2.05 2.06", "Ga5 | 3.13 1.52 0.69 | -0.05 0.00 -0.01 | 0.01 0.01 | 2.04 2.05", "Ga6 | 3.13 -1.51 0.69 | -0.05 0.00 -0.01 | 0.01 0.01 | 2.04 2.05", "Ga7 | -1.44 -1.59 2.88 | 0.01 0.03 -0.05 | 0.00 0.01 | 2.04 2.05", "Ga8 | -1.45 1.62 2.88 | 0.01 -0.04 -0.05 | 0.00 0.01 | 2.04 2.05"]}, "curves_in_HSE06": {"columns": "x | Q in u½Å | the cell's energy in eV above its own minimum, of Tc_Ga(+3) | of Tc_Ga(+2). Brackets mark a point that the curve leaves out, as one charge's electrons are changing their state there or before it, and a dash one that wasn't obtained.", "points": ["-1.77 | -3.81 | 2.605 | –", "-1.31 | -2.81 | 1.405 | (4.355)", "-0.86 | -1.86 | 0.605 | 2.916", "-0.42 | -0.91 | 0.143 | 1.703", "0.00 | 0.00 | 0.000 | 0.841", "0.25 | 0.54 | 0.049 | 0.473", "0.50 | 1.07 | 0.195 | 0.211", "0.75 | 1.61 | 0.435 | 0.053", "1.00 | 2.15 | 0.765 | 0.000", "1.41 | 3.02 | 1.490 | 0.141", "1.84 | 3.96 | (2.214) | 0.602", "2.28 | 4.90 | – | 1.402", "2.74 | 5.89 | – | 2.604"]}, "host_crystal": {"primitive_cell_Å": ["0.0000 3.0398 0.0000", "-1.3888 0.0000 5.6410", "6.1283 -1.5199 0.0022"], "supercell_matrix": [[-2, -2, -1], [-4, 1, 0], [1, -1, -2]], "nearest_image_Å": 12.6, "means_over_directions_in_r²SCAN": {"optical_permittivity": 3.78, "static_permittivity": 11.0, "mean_longitudinal_optical_phonon_meV": 80}, "masses_of_one_band_and_valley_in_HSE06": {"electron": {"density_of_states": 0.27, "harmonic_mean": 0.27}, "hole": {"density_of_states": 3.7, "harmonic_mean": 3.6}}}, "notes_on_the_results": {"notes_with_values_in_HSE06_unless_they_name_another_method": ["This Tc_Ga(+2) lies 0.62 eV above the lowest that was found at that charge, which lies on site 2 of Ga's 2 kinds (6 O at a mean 2.00 Å in the crystal). The level between the two charges' lowest states, which needs a change of site, is at 0.41 eV from the valence band's edge."]}, "run_times": ["HSE06 relaxation and search for lower electronic states in our DFT code, 4 runs (170 atoms): 27 to 42 s each on one H200.", "HSE06 in our DFT code: both charges' relaxations, the points of both curves, and the searches for lower electronic states (170 atoms): 206 s on one H200.", "HSE06 relaxation of the perfect supercell, and band edges in the primitive cell, in our DFT code (170 atoms): 19 s on one H200.", "HSE06 electron–phonon couplings with the band edges in our DFT code (170 atoms): 181 s on one H200.", "DD-r²SCAN in our DFT code: both charges' relaxations, the points of both curves, and the searches for lower electronic states (170 atoms): 274 s on one H200.", "DD-r²SCAN relaxation of the perfect supercell, and band edges in the primitive cell, in our DFT code (170 atoms): 17 s on one H200.", "HISS in our DFT code: both charges' relaxations, the points of both curves, and the searches for lower electronic states (170 atoms): 291 s on one H100.", "HISS relaxation of the perfect supercell, and band edges in the primitive cell, in our DFT code (170 atoms): 51 s on one H200.", "r²SCAN in our DFT code: both charges' relaxations, the points of both curves, and the searches for lower electronic states (170 atoms): 862 s on 32 vCPUs (Intel Xeon).", "r²SCAN relaxation of the perfect supercell, and band edges in the primitive cell, in our DFT code (170 atoms): 20 s on 32 vCPUs (AMD EPYC)."]}